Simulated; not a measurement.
{"material": "amorphous SiO₂/largely crystalline HfO₂ with an oxide layer of 75% Ac and 25% Lu", "family": "dipole layers between amorphous silica and largely crystalline hafnia", "design": {"dopant": "Ac", "codopant": "Lu", "share": 25}, "added_cations_1e14_per_cm2": {"Ac": 5.44, "Lu": 1.81}, "method": "Learned potentials made this structure. NEP89 quenched the two films, and PET-MAD relaxed them, and then, with every mass set to 25 u, melted the middle of the stack at 5000 K, held it at 3200 K for 4.5 ps, cooled it to 1400 K in 9 ps and then to 100 K, and relaxed it. r²SCAN at 500 eV (PAW, Γ point, dipole correction) then relaxed it for up to 12 steps, towards 0.12 eV/Å. Atoms tagged 0 stayed where the potentials put them, and those tagged 2 moved as one body. The undoped stacks' and crystalline oxides' values were calculated beforehand in the DFT code, with the same PAW files. A threshold shift is the vacuum step of a blank, which is the same stack with a layer of HfO₂, less this stack's.", "check_against_measurements": "This method missed its check: for six elements, differences between mean shifts were 0.32 V off, where 0.25 was allowed and predicting no change gives 0.44. That supports a large change's direction, and not its size. The other quantities are unchecked. No measured shift was compared for Ac. No measured shift was compared for Lu.", "limits": "There is no silicon channel, gate metal or fixed charge, and the layer was put at the interface by hand. The potentials have no explicit long-range electrostatics. PET-MAD's energies favour large dipoles more than r²SCAN's do, so it probably exaggerates differences between layers. The slab's free faces can set its gap. The melt's height is fixed by an assumed volume for each oxide, which the added thickness mostly repeats.", "note": "This is one small glass. Its step scatters from glass to glass by 0.6 to 1.2 V, depending on the layer, so only the mean of many is a prediction. A state's shares are as the DFT code divides it among the atoms, and another division would give other shares.", "zero_of_the_shifts": "The blank only adds HfO₂ to HfO₂, which should shift nothing, yet its vacuum step lies 0.26 ± 0.05 V from that of the stack with no layer, for an unknown cause. So the zero of these shifts is unsure by about that much, and those from the blank were mostly more negative than the measured ones.", "threshold_shift_of_all_cells_V": {"mean": -0.499, "standard_error": 0.071, "cells": 128, "mean_from_the_stack_with_no_layer": -0.234}, "r2SCAN": {"vacuum_step_hafnia_less_silica_eV": -0.452, "slab_gap_eV": 4.023, "highest_filled_state_shares": {"O": 0.95, "Si": 0.0, "Hf": 0.05, "Ac": 0.0, "Lu": 0.0}, "lowest_empty_state_shares": {"O": 0.42, "Si": 0.01, "Hf": 0.46, "Ac": 0.11, "Lu": 0.01}, "threshold_shift_V": -0.913, "largest_force_left_eV_per_angstrom": 0.09, "dopants": {"Ac": {"effective_coordination_number": 5.74, "oxygen_bond_angstrom": 2.54, "share_of_its_oxygens_on_Si": 0.37, "share_of_its_oxygens_on_Hf": 0.63}, "Lu": {"effective_coordination_number": 5.27, "oxygen_bond_angstrom": 2.202, "share_of_its_oxygens_on_Si": 0.56, "share_of_its_oxygens_on_Hf": 0.56}}, "Si_O_Si_bridges": 41, "oxygens_on_one_Si": 14, "O_O_bonds": 0}, "structure_from_the_learned_potentials": {"cell_angstrom": [10.5, 10.5, 30.0], "elements": "O O O O O Si Si O Si Si Si Si O O O O O O Si O O O Si O Si Si O Si Si O O O O O O Si O O O O Si O O O O Si Si Si O O O Si Si Si O O O O O O O Si O O O Si O O Si Si O O Hf O O O Hf Hf O O O O Hf O O Hf O O Hf O Hf O O O Hf O O O O O Hf Hf O O O O O O O Hf O O O O O O O Hf Hf Hf Hf O O O O O Hf O O Hf Hf O O Hf Hf O O Hf Hf O Hf Hf O O O Ac O Lu O O O O O O O Lu O Ac Ac Ac O O Ac Ac", "tags": "00011101110100101100001110110011101000110001010010101100001001111000111112211211212111211122221112222112222221121112112221112222221211211211122111111111111111111111", "positions_angstrom": [[0.65, 7.372, 8.765], [7.923, 1.244, 8.994], [8.606, 9.774, 5.981], [2.109, 3.916, 13.896], [0.656, 9.389, 10.569], [7.521, 7.18, 10.117], [7.054, 9.508, 6.423], [6.361, 8.183, 10.539], [8.143, 2.828, 9.353], [5.428, 9.488, 14.802], [3.577, 5.791, 7.356], [5.723, 6.617, 16.037], [9.646, 9.429, 8.288], [1.666, 3.479, 5.429], [9.016, 7.824, 10.297], [0.365, 2.667, 7.527], [0.166, 3.936, 12.191], [2.652, 8.109, 12.62], [6.63, 6.561, 7.159], [2.725, 1.775, 7.05], [2.504, 6.864, 6.756], [7.392, 6.573, 8.603], [5.477, 2.868, 13.368], [3.093, 0.352, 10.942], [6.308, 4.672, 11.062], [6.426, 0.661, 8.731], [3.626, 2.96, 10.038], [10.116, 2.486, 11.704], [10.016, 9.482, 6.72], [9.395, 3.806, 5.656], [9.464, 2.844, 10.258], [7.403, 5.85, 11.094], [6.835, 2.275, 13.975], [0.58, 0.2, 6.537], [5.841, 4.22, 12.544], [1.262, 1.297, 7.54], [8.175, 3.65, 7.969], [7.003, 2.709, 5.73], [6.881, 3.38, 10.25], [4.934, 5.219, 10.361], [0.353, 3.848, 6.38], [1.536, 0.612, 8.969], [5.041, 6.431, 7.447], [4.628, 1.908, 12.293], [3.737, 4.37, 6.61], [1.5, 7.79, 13.673], [5.783, 1.675, 6.039], [3.136, 2.977, 6.045], [9.268, 1.686, 12.766], [4.432, 2.27, 5.312], [4.618, 3.019, 14.739], [7.929, 3.869, 6.382], [3.434, 4.641, 10.121], [1.466, 0.296, 10.519], [6.676, 9.743, 7.996], [6.801, 7.912, 6.254], [5.627, 1.62, 7.673], [6.175, 0.134, 5.597], [0.19, 8.755, 13.777], [0.434, 5.36, 6.997], [0.163, 8.031, 6.304], [10.24, 8.505, 9.498], [0.931, 1.502, 11.439], [5.422, 0.732, 10.055], [1.078, 6.174, 13.405], [0.928, 6.899, 7.21], [2.892, 5.455, 8.787], [7.207, 5.324, 6.272], [4.198, 1.61, 10.744], [1.472, 4.751, 12.67], [2.466, 4.951, 11.38], [1.874, 7.815, 15.312], [5.096, 10.192, 20.64], [1.518, 0.11, 22.675], [10.263, 8.215, 24.685], [0.503, 0.618, 15.63], [4.781, 5.532, 20.516], [3.266, 1.526, 23.159], [5.45, 7.817, 14.917], [10.215, 1.173, 21.071], [6.767, 0.156, 24.63], [10.285, 6.687, 21.006], [10.264, 6.775, 23.162], [3.982, 10.024, 14.3], [8.217, 3.464, 20.565], [8.817, 5.263, 20.559], [5.014, 7.889, 22.872], [3.215, 9.459, 19.981], [8.45, 5.722, 16.93], [5.417, 3.781, 19.808], [5.015, 9.362, 24.26], [8.526, 5.361, 22.676], [3.265, 0.157, 24.632], [8.512, 7.887, 22.874], [10.29, 7.901, 18.746], [3.19, 6.622, 21.138], [4.251, 6.158, 16.529], [6.761, 8.215, 24.688], [5.015, 2.641, 22.868], [6.766, 5.406, 24.631], [5.015, 4.112, 24.259], [1.505, 5.587, 20.414], [1.488, 1.293, 18.925], [10.268, 5.406, 24.635], [3.265, 5.407, 24.633], [3.266, 8.217, 24.686], [8.526, 0.109, 22.676], [1.517, 5.359, 22.676], [10.267, 0.155, 24.633], [6.821, 7.776, 19.309], [3.038, 4.566, 19.635], [8.516, 2.638, 22.873], [6.825, 6.295, 20.869], [9.804, 7.302, 16.764], [0.03, 4.43, 19.667], [1.514, 7.888, 22.875], [8.068, 1.595, 16.205], [0.027, 9.14, 15.791], [3.264, 6.777, 23.161], [6.763, 6.776, 23.162], [1.516, 9.362, 24.261], [9.992, 4.577, 16.374], [4.952, 7.017, 19.197], [8.567, 6.475, 18.897], [5.02, 0.114, 22.675], [10.267, 2.965, 24.683], [8.516, 9.361, 24.261], [6.764, 2.966, 24.684], [1.518, 2.638, 22.871], [1.518, 4.111, 24.26], [1.544, 0.174, 20.524], [3.268, 2.966, 24.685], [6.868, 9.082, 20.924], [6.972, 2.668, 19.35], [6.764, 1.528, 23.16], [10.44, 9.309, 20.249], [6.545, 1.203, 20.831], [8.519, 4.111, 24.26], [8.675, 10.386, 20.526], [5.833, 1.888, 17.745], [7.346, 10.463, 17.353], [10.267, 1.525, 23.159], [5.016, 5.362, 22.674], [7.737, 3.959, 17.799], [2.162, 2.976, 16.662], [4.708, 8.949, 11.94], [3.402, 1.265, 20.976], [6.527, 3.071, 16.069], [0.93, 9.156, 17.647], [6.724, 7.259, 17.19], [6.486, 9.834, 13.601], [5.711, 10.154, 16.218], [8.56, 9.649, 15.892], [8.375, 9.097, 18.709], [1.508, 6.796, 18.746], [8.18, 0.647, 14.201], [5.717, 9.637, 18.739], [3.376, 8.38, 17.84], [10.246, 2.388, 17.59], [2.464, 1.592, 14.643], [6.765, 5.367, 15.628], [8.368, 1.101, 18.867], [1.806, 5.31, 16.001], [3.529, 2.504, 18.686]]}, "structure_after_r2SCAN": {"cell_angstrom": [10.5, 10.5, 30.0], "elements": "O O O O O Si Si O Si Si Si Si O O O O O O Si O O O Si O Si Si O Si Si O O O O O O Si O O O O Si O O O O Si Si Si O O O Si Si Si O O O O O O O Si O O O Si O O Si Si O O Hf O O O Hf Hf O O O O Hf O O Hf O O Hf O Hf O O O Hf O O O O O Hf Hf O O O O O O O Hf O O O O O O O Hf Hf Hf Hf O O O O O Hf O O Hf Hf O O Hf Hf O O Hf Hf O Hf Hf O O O Ac O Lu O O O O O O O Lu O Ac Ac Ac O O Ac Ac", "tags": "00011101110100101100001110110011101000110001010010101100001001111000111112211211212111211122221112222112222221121112112221112222221211211211122111111111111111111111", "positions_angstrom": [[0.65, 7.372, 8.765], [7.923, 1.244, 8.994], [8.606, 9.774, 5.981], [2.204, 3.776, 13.762], [0.646, 9.408, 10.562], [7.543, 7.171, 10.117], [7.054, 9.508, 6.423], [6.41, 8.208, 10.466], [8.164, 2.823, 9.349], [5.636, 9.331, 14.678], [3.577, 5.791, 7.356], [5.96, 6.481, 15.896], [9.646, 9.429, 8.288], [1.666, 3.479, 5.429], [9.044, 7.792, 10.301], [0.365, 2.667, 7.527], [0.123, 3.909, 12.198], [2.674, 7.99, 12.423], [6.63, 6.561, 7.159], [2.725, 1.775, 7.05], [2.504, 6.864, 6.756], [7.392, 6.573, 8.603], [5.578, 2.798, 13.332], [3.108, 0.337, 10.919], [6.328, 4.654, 11.062], [6.426, 0.661, 8.731], [3.652, 2.919, 9.971], [10.142, 2.472, 11.629], [10.016, 9.482, 6.72], [9.395, 3.806, 5.656], [9.532, 2.864, 10.169], [7.404, 5.845, 11.086], [6.941, 2.14, 13.836], [0.58, 0.2, 6.537], [5.886, 4.186, 12.543], [1.262, 1.297, 7.54], [8.175, 3.65, 7.969], [7.003, 2.709, 5.73], [6.916, 3.367, 10.252], [4.946, 5.164, 10.35], [0.353, 3.848, 6.38], [1.536, 0.612, 8.969], [5.041, 6.431, 7.447], [4.653, 1.888, 12.263], [3.737, 4.37, 6.61], [1.592, 7.678, 13.545], [5.783, 1.675, 6.039], [3.136, 2.977, 6.045], [9.262, 1.576, 12.568], [4.432, 2.27, 5.312], [4.776, 2.937, 14.729], [7.929, 3.869, 6.382], [3.45, 4.593, 10.09], [1.485, 0.295, 10.518], [6.676, 9.743, 7.996], [6.801, 7.912, 6.254], [5.627, 1.62, 7.673], [6.175, 0.134, 5.597], [0.282, 8.636, 13.654], [0.434, 5.36, 6.997], [0.163, 8.031, 6.304], [10.243, 8.505, 9.508], [1.001, 1.549, 11.391], [5.427, 0.714, 10.038], [1.158, 6.064, 13.352], [0.928, 6.899, 7.21], [2.892, 5.455, 8.787], [7.207, 5.324, 6.272], [4.208, 1.593, 10.723], [1.494, 4.646, 12.619], [2.431, 4.853, 11.297], [2.043, 7.725, 15.148], [5.356, 10.065, 20.496], [1.788, -0.044, 22.53], [10.532, 8.061, 24.54], [0.654, 0.487, 15.487], [5.041, 5.378, 20.383], [3.535, 1.373, 23.014], [5.688, 7.663, 14.762], [10.472, 1.02, 20.93], [7.037, 0.003, 24.485], [10.548, 6.548, 20.873], [10.533, 6.621, 23.017], [4.173, 9.859, 14.193], [8.478, 3.327, 20.427], [9.083, 5.122, 20.421], [5.284, 7.736, 22.727], [3.482, 9.31, 19.859], [8.668, 5.587, 16.787], [5.681, 3.638, 19.676], [5.285, 9.209, 24.115], [8.796, 5.207, 22.531], [3.535, 0.003, 24.487], [8.782, 7.733, 22.729], [10.543, 7.763, 18.599], [3.457, 6.488, 21.004], [4.487, 6.044, 16.4], [7.031, 8.062, 24.543], [5.284, 2.487, 22.723], [7.036, 5.252, 24.486], [5.285, 3.958, 24.114], [1.77, 5.457, 20.275], [1.737, 1.099, 18.776], [10.538, 5.252, 24.49], [3.535, 5.254, 24.488], [3.536, 8.063, 24.541], [8.796, -0.044, 22.531], [1.787, 5.206, 22.531], [10.537, 0.001, 24.488], [7.073, 7.622, 19.181], [3.304, 4.414, 19.568], [8.785, 2.484, 22.728], [7.095, 6.164, 20.752], [10.021, 7.168, 16.625], [0.297, 4.296, 19.556], [1.784, 7.734, 22.73], [8.254, 1.452, 16.051], [0.208, 9.011, 15.67], [3.533, 6.624, 23.016], [7.032, 6.623, 23.017], [1.785, 9.208, 24.116], [10.189, 4.453, 16.234], [5.223, 6.842, 19.057], [8.812, 6.319, 18.756], [5.29, -0.04, 22.53], [10.537, 2.812, 24.538], [8.785, 9.207, 24.116], [7.033, 2.813, 24.54], [1.788, 2.484, 22.726], [1.787, 3.958, 24.115], [1.809, 0.009, 20.376], [3.537, 2.812, 24.54], [7.11, 8.933, 20.795], [7.232, 2.532, 19.226], [7.034, 1.374, 23.015], [10.703, 9.159, 20.114], [6.834, 1.06, 20.714], [8.788, 3.958, 24.115], [8.939, 10.248, 20.385], [6.081, 1.723, 17.635], [7.552, 10.316, 17.238], [10.536, 1.371, 23.014], [5.286, 5.209, 22.529], [7.949, 3.829, 17.668], [2.311, 2.872, 16.555], [4.725, 8.935, 11.862], [3.658, 1.12, 20.845], [6.744, 2.94, 15.974], [1.152, 9.015, 17.511], [6.953, 7.134, 17.05], [6.665, 9.717, 13.476], [5.921, 9.977, 16.098], [8.737, 9.497, 15.777], [8.63, 8.948, 18.591], [1.759, 6.639, 18.593], [8.33, 0.498, 14.083], [5.971, 9.476, 18.61], [3.648, 8.222, 17.706], [10.465, 2.249, 17.427], [2.642, 1.487, 14.54], [6.985, 5.233, 15.482], [8.604, 0.952, 18.727], [1.996, 5.228, 15.879], [3.75, 2.374, 18.55]]}, "run_times": ["melt and quench of 2 cells with the learned potential PET-MAD, 64 runs (164 atoms): 3,224 to 7,169 s each on 4 vCPUs (AMD EPYC, Intel Xeon).", "r²SCAN relaxation, 128 runs (164 atoms): 343 to 2,541 s each on 16 vCPUs (AMD EPYC, Intel Xeon).", "HSE06 single point, 4 runs (164 atoms): 760 to 2,092 s each on 16 vCPUs (AMD EPYC, Intel Xeon)."]}